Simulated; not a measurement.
{"formula": "ScRhF6", "space_group": "R-3", "property": "point defect", "of": {"defect": "F vacancy"}, "method": {"name": "r²SCAN supercell at one k-point, searched from several starting structures in PBEsol, corrected for its size, and set against HSE06's band edges", "program": "VASP 6.6.1, with our DFT code for the band edges and the permittivity, and pydefect 0.10.1 for the correction", "known_error": "Seven anion vacancies' levels were 0.6 eV from measured ones on average; formation energies were 0.5 eV off for Schottky and Frenkel pairs, nearly all in halides, and a like calculation of neutral oxygen vacancies was 0.8 eV off."}, "notes": ["Charges from +1 to −1 were calculated, in a supercell of 64 atoms whose images lie 10.2 Å apart. There, at one k-point, VASP relaxed seven defect structures with PBEsol, and then, with r²SCAN, the best at each charge that the defect held. A relaxation stops, often at its first step in the second functional, once it is predicted to gain under 4 meV more in the first or 8 meV in the second, and that gain is counted. One that runs out of steps may have up to 50 meV left. The size correction (after Kumagai and Oba) uses a static permittivity of 6.0 to 6.7 by axis.", "F₂ is taken as no richer than at 1000 K and 1 bar, and all else is at 0 K.", "The remaining notes are on the crystal's structure and ground state.", "In our tests on compounds of Rh, Ir, Pd, Pt or Au with oxygen or a halogen, the gap in r²SCAN was typically 30 to 50% narrower than HSE06's, which may itself be too wide."], "caution": "Some of these results are doubtful; see the notes after them.", "values": {"host_band_gap_eV": 4.32, "stable_charges": [1, 0, -1], "transition_levels": [{"charges": "+1/0", "above_valence_band_eV": 1.63, "below_conduction_band_eV": 2.69}, {"charges": "0/-1", "above_valence_band_eV": 3.68, "below_conduction_band_eV": 0.65}], "formation_energy_with_fermi_level_at_valence_band_top_eV": {"+1": 0.36, "0": 1.99, "-1": 5.67}, "formation_energy_with_fermi_level_in_mid_gap_eV": 1.99, "growth_for_these_energies": {"favours_the_defect": "most", "chemical_potentials_from_elements_at_0_K_eV": {"F": -2.42}, "in_equilibrium_with": ["the phases into which the crystal would decompose, in its place", "elemental Rh", "solid ScF₃ from the Materials Project"]}, "opposite_growth": {"chemical_potentials_from_elements_at_0_K_eV": {"F": -1.09}, "in_equilibrium_with": ["the phases into which the crystal would decompose, in its place", "F₂ gas at 1000 K and 1 bar"], "adds_to_formation_energy_eV": 1.32}, "unpaired_electrons": {"+1": 0, "0": 1, "-1": 0}, "capture_of_a_carrier": {"charge_before": 1, "captures": "electron", "zero_phonon_line_eV": 2.69, "relaxation_energy_eV": 1.26, "mean_phonon_energy_meV": 62, "huang_rhys_factor": 20.4, "classical_barrier_to_nonradiative_capture_eV": 0.41, "emission_peak_if_radiative_eV": 1.43, "emission_width_at_300_K_eV": 0.72}}, "structure": {"cell": {"a": 5.121, "c": 13.945}, "sites": [["Sc", "3a", 0, 0, 0], ["Rh", "3b", 0, 0, 0.5], ["F", "18f", 0.0053, 0.3712, 0.2494]], "relaxed_in": "r²SCAN", "starting_structure": "a calculated one, made by putting other elements into a structure from the Materials Project or the Crystallography Open Database and relaxing it with the learned potential PET-OMat"}, "ground_state": {"method": "r²SCAN", "program": "our DFT code", "energy_above_hull_meV_per_atom": 22, "magnetic_order": "none"}, "notes_on_the_results": {"notes": ["Aligned by the mean electrostatic potential, HSE06's valence-band top lies 1.22 eV below r²SCAN's, and its conduction-band bottom 0.75 eV above r²SCAN's, whose gap is 2.35 eV with the supercell's settings. Unless it is said below, a deep level stays put while those edges move, so its depth changes by that edge's shift.", "At a charge of +1, its nearest Rh (at first 1.97 Å away) moves about 0.1 Å outwards, and its nearest Sc (at first 2.02 Å away) moves about 0.4 Å outwards. At a charge of 0, with one unpaired electron and 90% of the atoms' spin on one Rh, its nearest Rh (at first 1.97 Å away) moves about 0.1 Å inwards, and its nearest Sc (at first 2.02 Å away) moves about 0.3 Å outwards. At a charge of −1, its nearest Rh (at first 1.97 Å away) moves about 0.55 Å inwards, and its nearest Sc (at first 2.02 Å away) moves about 0.3 Å inwards.", "These energies put the crystal 22 meV per atom above its competing phases, which is within the functional's error, so the chemical potentials are those at which those phases coexist.", "At a charge of +1 the defect can capture an electron from the conduction-band bottom, which frees 2.69 eV. The atoms then move, by 2.7 amu^½ Å in mass-weighted distance, and give 1.26 eV to phonons, so the emission peaks at 1.43 eV. Of that relaxation, 0.33 eV is the correction for the cell's size, mostly for the ions' polarisation beyond it. The motion and its forces are only those within the cell. By the forces that set off that motion, the phonons' mean energy is 62 meV, and so the Huang–Rhys factor is 20. That makes the band 0.66 eV wide at half its height in the cold, and 0.72 eV at 300 K. The two states' parabolas cross 0.41 eV up, which is the classical barrier to capture without light. Any error in HSE06's gap passes into these energies. Stiff modes rule the phonons' mean energy, so the Huang–Rhys factor is a lower bound. The electron is taken from its band's edge, though by this method it first traps itself in this crystal, by 1.33 eV, which would lower the zero-phonon line by as much. In our tests in GaN, this method's emission peaks were 0.15 to 0.9 eV too low.", "The level (0/−1) lies inside r²SCAN's own conduction band, and would leave the gap if it moved with that edge to HSE06's. By this method, the last electron at a charge of −1 is bound hardly more deeply, if at all, than one that traps itself in the perfect crystal, which gains 1.33 eV with its self-interaction avoided. So it may belong or pass to the host, and that charge may not be stable. In such a compound of Rh, HSE06's gap may be too wide as well as too narrow, and the levels' depths err with it. The edges' error also passes into the formation energies of charged states, and of those with a shallow or localised carrier."]}, "run_times": {"this_property": ["Our DFT code, r²SCAN single point (8 atoms, 98 k-points): 6 s on 4 vCPUs (Intel Xeon).", "Our DFT code, HSE06 single point with band energies (8 atoms, 98 k-points, bands at 3 k-points): 28 s on 16 vCPUs (Intel Xeon).", "Our DFT code, r²SCAN single point with band energies (8 atoms, 6×6×6 k-mesh, bands at 4 k-points): 6 s on 4 vCPUs (Intel Xeon).", "Our DFT code, r²SCAN DFPT Γ-point phonons, permittivity and Born charges with their ground state (8 atoms, 162 k-points, 648-point k-mesh for the field's response in a reduced basis): 2.9 min on 16 vCPUs (Intel Xeon).", "pydefect, finite-size charge corrections, 7 runs: 1 to 2 s each on 4 vCPUs (AMD EPYC), summing to 13 s.", "Its runs, timed or not, include those on the perfect crystal, and any on an element, but not those behind its hull of competing phases."]}}